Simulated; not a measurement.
{"formula": "C7H5Cl2O2Re", "space_group": "P2_1/m", "property": "orbital make-up of the electronic states", "method": {"name": "r²SCAN+rVV10, with Löwdin's projections of the states", "program": "our DFT code", "known_error": "In our tests on 61 crystals, our DFT code and VASP agreed within 0.05 eV on a centre and 1 point on a share nine times in ten, but another choice of orbitals often changes a share by 10 to 60% of itself, and typically moves a centre by 0.1 eV, or by 0.3 for an early metal's d and 0.7 for a metal's p."}, "notes": ["Our DFT code projects the states on free atoms' orbitals, made orthogonal by Löwdin's method, and our own script averages over energy, so counts and shares are approximate.", "A shell's centre is the mean energy of the middle 80% of its filled states, over all its element's atoms, and its marks are the means around their 10% and 90% points. Its count includes its share of the bonds, so a formally empty shell has one too.", "What a shell has below the lowest energy that is counted, as in the 2s bands of N, O and F, is left out, so its count can be short.", "Energies are from the valence-band top, and states are counted down to −12 eV. A shell may have gaps between its marks, so its centre is a mean and needn't be a level. Weight in a distant band can pull a mark far out, and the centre too.", "The shares of the highest filled and the lowest empty state are means over any states that are degenerate with them. Those within 0.3 eV can differ, since a flatter band nearby can outweigh that state.", "The rest of the states lies in shells that aren't named, such as most elements' outer s, or in no orbital, as between the atoms. Most metals' empty p shells aren't projected on, so their neighbours' counts and shares take in part of that weight.", "These states are calculated without spin–orbit coupling, which would split Re 5d.", "The remaining notes are on the crystal's structure and ground state.", "In a crystal of molecules, the gap in r²SCAN+rVV10 was typically 35 to 45% narrower than by G₀W₀ in our tests."], "structure": {"cell": {"a": 6.127, "b": 11.831, "c": 6.129, "beta": 106.59}, "sites": [["Re", "2e", 0.0247, 0.25, 0.4919], ["H", "2e", 0.632, 0.25, 0.6639], ["H", "4f", 0.098, 0.5656, 0.2395], ["H", "4f", 0.3364, 0.1367, 0.9259], ["C", "2e", 0.8152, 0.25, 0.7307], ["C", "4f", 0.0408, 0.6525, 0.2184], ["C", "4f", 0.1888, 0.1907, 0.8755], ["C", "4f", 0.1687, 0.6471, 0.7169], ["O", "4f", 0.2829, 0.585, 0.844], ["Cl", "4f", 0.3001, 0.1165, 0.418]], "relaxed_in": "r²SCAN+rVV10", "starting_structure": "a measured one from the Crystallography Open Database"}, "values": {"filled_shells": {"Re 5d": {"electrons_per_atom": 5.4, "centre_eV": -3.17, "lower_mark_eV": -7.7, "upper_mark_eV": -0.3}, "H 1s": {"electrons_per_atom": 0.6, "centre_eV": -6.81, "lower_mark_eV": -9.4, "upper_mark_eV": -4.8}, "C 2p": {"electrons_per_atom": 2.6, "centre_eV": -5.67, "lower_mark_eV": -9.2, "upper_mark_eV": -2.3}, "O 2p": {"electrons_per_atom": 4.4, "centre_eV": -6.39, "lower_mark_eV": -8.9, "upper_mark_eV": -3.2}, "Cl 3p": {"electrons_per_atom": 5.4, "centre_eV": -2.24, "lower_mark_eV": -3.9, "upper_mark_eV": -0.7}}, "shares_within_0.3_eV_of_the_valence_band_top_percent": {"Re 5d": 38, "Cl 3p": 28, "C 2p": 19, "O 2p": 11, "H 1s": 1, "the rest": 2}, "shares_within_0.3_eV_of_the_conduction_band_bottom_percent": {"C 2p": 38, "Re 5d": 28, "Cl 3p": 18, "O 2p": 10, "the rest": 5}, "shares_of_the_highest_filled_state_percent": {"Re 5d": 34, "Cl 3p": 34, "C 2p": 19, "O 2p": 10, "the rest": 2}, "shares_of_the_lowest_empty_state_percent": {"C 2p": 39, "Re 5d": 28, "Cl 3p": 18, "O 2p": 9, "the rest": 6}}, "ground_state": {"method": "r²SCAN+rVV10", "program": "our DFT code", "energy_above_hull_meV_per_atom": 233, "magnetic_order": "none"}, "notes_on_the_results": {"notes": ["The remaining notes are on the crystal's structure and ground state.", "Its volume ends 7% smaller than in the measured structure from which it began. The calculation leaves out thermal and zero-point expansion."]}, "run_times": {"this_property": ["Our DFT code, r²SCAN+rVV10 single point with density of states (34 atoms, 75 k-points, 500-point k-mesh for the density of states): 56 s on 16 vCPUs (AMD EPYC)."]}}